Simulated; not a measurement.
{"formula": "La2O3", "space_group": "Ia-3", "property": "barrier to an ion's migration", "of": {"ion": "O", "charge": -2, "mechanism": "vacancy", "path": "the easiest"}, "method": {"name": "HSE06 in a supercell, on paths from nudged elastic bands in the learned potential PET-MAD", "program": "The DFT code, with UPET 0.3.1 and ASE 3.30 for the paths", "known_error": "In our tests on 21 barriers of charged defects in insulators, nearly all of them vacancies, HSE06 missed the measured one by 0.16 eV on average and was too low in 17, where r²SCAN missed by 0.13 eV."}, "notes": ["The barrier is the least energy, above the lowest form of one isolated vacancy, at which the hops that were found join into an endless path. The energy to make the vacancy, its binding to other defects, and zero-point motion are left out.", "The supercell has 80 atoms and repeats every 11.4 Å, with the crystal's lattice held. The vacancy is made by removing O²⁻, against a uniform background charge, so no polaron goes with it. The lattice is r²SCAN's, and HSE06's own could give another barrier. The potential has no notion of charge, so its own energies may be those of another charge.", "The potential's own values come from structures that the learned potential PET-MAD relaxed and DFT didn't. The potential was trained on r²SCAN, and has no notion of charge.", "HSE06 samples the supercell's whole zone with one special k-point.", "Fixed settings of the search for hops, unless a run says otherwise: BFGS relaxes the defect's forms to 0.015 eV/Å or for 150 steps, whichever comes first. A band starts with 5 to 9 images between its ends, and has springs of 1 eV/Å² and the improved tangent. FIRE moves it to 0.3 eV/Å or for 25 steps, and then, with its top image climbing and looser limits for the others, to 0.04 eV/Å or for 80 steps. A band that passes a resting place is split there. A top image that hasn't settled is then moved on its own, by BFGS. A hop is given up if its ends relax to other places, if over 0.12 eV/Å is left on its top image, or if an atom jumps over 2.2 Å between images. In a larger cell BFGS relaxes each form and saddle to 0.01 eV/Å or for 110 steps, with a saddle kept from moving along its band. Any band still running 120 minutes into the search is stopped, and so is any relaxation at 180 minutes.", "Fixed settings of DFT's correction of a hop: it takes up to 10 quasi-Newton steps, which start from the potential's force constants and move no atom over 0.2 Å. They end once the next is predicted to change the energy by under 0.02 eV, or 0.06 after the last that is allowed, and that change is added. A saddle whose first forces reach 0.15 eV/Å (rms) is also tested by a step off it, if any step is left. HSE06 takes its own such steps after the semilocal functional's, from that one's geometry and force constants wherever it has settled the cell.", "The remaining notes are on the crystal's structure and ground state.", "The gap in r²SCAN is typically 20 to 30% too narrow, by our tests."], "caution": "Some of these results are doubtful; see the notes after them.", "values": {"barrier_eV": 0.75, "path_crosses_the_crystal": "in all three directions", "hops_calculated_in_DFT": [{"between": "two O sites", "length_Å": 3.43, "direction": "along ⟨110⟩", "saddle_above_the_lowest_form_eV": 0.55}, {"between": "two O sites", "length_Å": 3.1, "saddle_above_the_lowest_form_eV": 0.75}, {"between": "two O sites", "length_Å": 3.09, "saddle_above_the_lowest_form_eV": 0.83}], "neighbours_of_the_moving_ion": {"at_the_limiting_saddle": "2 La at 2.20 to 2.25 Å and 4 O at 3.03 to 3.54 Å", "nearest_other_atom_there": "La at 3.28 Å", "nearest_La_there_had_they_not_moved": "1.92 to 2.05 Å", "nearest_La_when_it_is_on_its_lattice_site": "4 at 2.42 to 2.50 Å"}, "by_the_learned_potential_alone": {"barrier_without_size_correction_eV": 0.88, "energies_along_the_limiting_hop_without_size_correction_eV": [0.0, 0.27, 0.67, 0.88, 0.7, 0.31, 0.03], "limiting_hop_bows_by_Å": 0.5}}, "structure": {"cell": {"a": 11.379}, "sites": [["La", "8a", 0, 0, 0], ["La", "24d", 0.2789, 0, 0.25], ["O", "48e", 0.102, 0.1393, 0.6285]], "relaxed_in": "r²SCAN", "starting_structure": "a calculated one from the Materials Project"}, "ground_state": {"method": "r²SCAN", "program": "dft", "energy_above_hull_meV_per_atom": 0, "magnetic_order": "none"}, "notes_on_the_results": {"notes": ["The barrier isn't corrected for the strain between the defect and its periodic copies, which is often worth 0.1 eV. The potential's correction, from a cell of 320 atoms (19.7 Å), wasn't applied, since its energies, on structures that it relaxed and DFT didn't, shift there against each other by up to 0.12 eV, which for an anion's vacancy may come from a change of its charge in the potential, and not from strain. By a sum over point charges, the charge's interaction with its copies makes the barrier too high by about 0.4 eV divided by the static permittivity, which wasn't calculated.", "For comparison, r²SCAN by the DFT code puts the limiting saddle 0.76 eV above the same form of the vacancy, in the same supercell, where HSE06 has 0.75.", "On the vacancy as r²SCAN had relaxed it, HSE06 found forces of 0.08 eV/Å (rms), so small that the gain from relaxing was only estimated. On the saddle as r²SCAN had relaxed it, HSE06 found forces of 0.06 eV/Å (rms), and took 1 step, which moved atoms by up to 0.07 Å.", "In the supercell the potential has 0.88 eV for the saddle that limits its own easiest path, and on the same structures, with no atom moved, a second potential, PET-OMat, has 0.93 eV.", "The search follows a limited number of forms and hops, and can miss a lower path. Of 8 candidate hops, 6 were followed to a saddle."]}, "run_times": {"this_property": ["HSE06 single point, 7 runs: from 14 s (40 atoms, 2 k-points) to 3.4 min (79 atoms, 1 k-point, charged cell) on 16 vCPUs (AMD EPYC), summing to 8.8 min.", "r²SCAN single point, 10 runs: from 9 s (40 atoms, 2 k-points) to 42 s (79 atoms, 1 k-point, charged cell) on 4 vCPUs (AMD EPYC), summing to 5.6 min.", "The learned potential PET-MAD, relaxations and nudged elastic bands for a vacancy's hops (79 atoms, at least 6 paths, minima and saddles relaxed again with 319 atoms): 6.0 min on 16 vCPUs (AMD EPYC).", "The learned potential PET-MAD, finite-difference Hessian to precondition DFT's steps, 4 runs (79 atoms): 78 to 96 s each on 4 vCPUs (AMD EPYC), summing to 5.9 min.", "Together these used 4.7 vCPU-hours."]}}